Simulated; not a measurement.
{"formula": "GdAs", "space_group": "Fm-3m", "property": "relaxed structure and ground state", "method": {"name": "optB86b-vdW", "program": "VASP 6.6.1", "in_general": "The crystal is relaxed with density functional theory in VASP, a plane-wave PAW code, using optB86b-vdW, a nonlocal van der Waals functional, with spin. DFT starts from a learned potential's guess (PET-MAD or PET-OMat) where that lies near the starting structure, and from the starting structure too where the guess goes far. A few collinear magnetic orders are tried wherever a moment survives, and the relaxation keeps the starting symmetry unless such an order lowers it. All this is at 0 K, for perfectly ordered crystals, without zero-point energy, spin–orbit coupling or a Hubbard U. VASP gives the energies, forces and stresses, and our own optimiser moves the atoms and the cell, with the stress corrected for the finite cutoff."}, "caution": "Some of these results are doubtful; see the notes after them.", "structure": {"cell": {"a": 5.851}, "sites": [["Gd", "4a", 0, 0, 0], ["As", "4b", 0.5, 0.5, 0.5]], "relaxed_in": "optB86b-vdW", "starting_structure": "a measured one from the Crystallography Open Database", "before_relaxation": {"space_group": "Fm-3m", "cell": {"a": 5.854}, "sites": [["Gd", "4a", 0, 0, 0], ["As", "4b", 0.5, 0.5, 0.5]]}}, "values": {"volume_Å3_per_atom": 25.03, "density_g_per_cm3": 7.7, "formation_energy_eV_per_atom": -1.589, "band_gap_eV": 0.0, "magnetic_order": "ferromagnetic", "net_spin_moment_μB_per_formula_unit": 6.99, "largest_atomic_spin_moment_μB": 6.94}, "measured": ["Measured at an unlisted temperature: a = 5.854 Å (Wyckoff, Crystal Structures, volume 1, 1963; COD 9008637). The relaxed volume is 0.1% smaller."], "notes_on_the_results": {"notes": ["Relaxed GdAs: space group Fm-3m, 2 atoms in the primitive cell, 25.03 Å³ per atom, 7.70 g/cm³", "Neighbours: Gd has 6 As at 2.93 Å [GdAs₆ octahedron]. As has 6 Gd at 2.93 Å.", "Formation energy: −1.589 eV per atom, from hcp Gd (space group P6_3/mmc, antiferromagnetic in optB86b-vdW, unlike the real metal) and grey As (space group R-3m).", "Magnetism: undecided, since the lowest states are too close to rank with confidence. One has opposed spins and no net moment, and the results here are for another, which is ferromagnetic, with a net moment of 6.99 μB per formula unit (μ₀M = 1.627 T). The moments within atomic spheres, whose radii are about 0.4 of each atom's shortest bond and so grow with it, are Gd 6.94, As −0.06 μB.", "This is the lowest state found from four collinear starts. On the structure relaxed from parallel spins, rougher runs with fewer k-points give the states these energies in meV per Gd, by the share of Gd–Gd pairs that are opposed: parallel, 0; half at 4.14 Å and all at 5.85 Å, +0.1; 2/3 at 4.14 Å and none at 5.85 Å, +0.9; 2/3 at 4.14 Å and 1/3 at 5.85 Å, +2.3. With each relaxed and with the full k-points, the best other state lies 0.4 meV per Gd higher.", "Band gap (optB86b-vdW): none, so it is a metal. Its electrons could fill whole bands, but these overlap the next by at least 1.16 eV. The density of states at the Fermi level, averaged over about 0.1 eV, is 0.09 per eV per atom. Its spin polarisation is 42%, in favour of the majority spin. It isn't a half-metal: the minority spin has a gap of 0.17 eV, but the Fermi level lies 0.14 eV above it."]}, "run_times": {"this_calculation": ["VASP, optB86b-vdW single point, 7 runs (spin-polarised): from 21 s (2 atoms, 5×5×5 k-mesh, light settings) to 5.7 min (8 atoms, 864 k-points) on 16 vCPUs, summing to 13 min.", "The learned potential PET-OMat, finite-difference Hessian to precondition DFT's relaxation, 4 runs: from 7 s to 9 s (both of those: 2 atoms) on 4 vCPUs (AMD EPYC), summing to 32 s.", "VASP, optB86b-vdW relaxation, 4 runs (spin-polarised): from 2.0 min (2 atoms, 1,024 k-points, 3 steps) to 9.6 min (4 atoms, 1,728 k-points, 4 steps) on 16 vCPUs (AMD EPYC), summing to 18 min.", "VASP, optB86b-vdW single point with band energies (2 atoms, 3,456 k-points, bands at 133 k-points, spin-polarised): 1.8 min on 16 vCPUs (AMD EPYC).", "Together these used 8.8 vCPU-hours."]}}